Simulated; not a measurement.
{"formula": "C5H7BClNO2", "space_group": "Pc", "property": "relaxed structure and formation energy", "method": {"name": "r²SCAN+rVV10", "program": "dft", "known_error": "On molecular and organic crystals with hydrogen in our tests, none with a Hubbard U, it put 14 formation energies 0.1 eV per atom below their measured enthalpies, and made volumes 5% too small, on average. Its competing phases and elements may have used any of our builds. Put on one zero, their energies agreed within 0.13 meV per atom in nine of ten, but about one magnetic run in fifty ended in another state."}, "notes": ["The hull is built from a list of measured and predicted phases of these elements, in the same method. Most of those were relaxed by a learned potential and then loosely by DFT, which in a few left the potential's cell as it was.", "The formation energy leaves out zero-point energy, which matters with so much hydrogen, and in our tests those of compounds rich in N–H bonds lay 0.06 to 0.19 eV per atom below their measured enthalpies.", "The cohesive energy is relative to free atoms, and not to free molecules.", "An organic compound can lie far above the hull and still keep, since its bonds change only over high barriers.", "The groups are judged by their atoms' distances, and leave out bonds to metals.", "A label such as C1 counts that element's sites, in the structure's order.", "The formation energy is relative to graphite, H₂ molecules, α-rhombohedral B, O₂ molecules, N₂ molecules and Cl₂ molecules.", "Our list of phases has no other structure of this formula, so none was compared.", "In a crystal of molecules, the gap in r²SCAN+rVV10 was typically 35 to 45% narrower than by G₀W₀ in our tests."], "values": {"formation_energy_eV_per_atom": -0.561, "energy_above_hull_meV_per_atom": 205, "cohesive_energy_eV_per_atom": 4.86, "band_gap_eV": 3.61, "gap_is_direct": true, "least_direct_gap_eV": 3.61, "density_g_per_cm3": 1.56, "volume_Å3_per_atom": 9.98, "magnetic_order": "none", "covalent_groups_of_non_metals_per_formula_unit": {"C5H7BNO2": 1}, "dimensions_of_bonding": 0, "is_polar": true, "nearest_neighbours_Å": {"H–O": 0.98, "H–N": 1.04, "C–H": 1.08, "B–O": 1.36, "C–C": 1.38, "H–Cl": 2.09}, "neighbours": {"C1": "2 C at 1.40 Å (117° apart) and 1 B at 1.59 Å", "C2 and C4": "1 H at 1.08 to 1.09 Å and 2 C at 1.38 to 1.40 Å (C–C–C 120 to 121°)", "C3 and C5": "1 H at 1.08 Å, 1 N at 1.34 Å and 1 C at 1.38 Å (N–C–C 119 to 120°)", "H1, H4, H6 and H7": "1 C at 1.08 to 1.09 Å", "H2 and H3": "1 O at 0.98 Å, facing 1 Cl at 2.11 to 2.15 Å (O–H···Cl 157 to 174°)", "H5": "1 N at 1.04 Å, facing 1 Cl at 2.09 Å (N–H···Cl 162°)", "B": "2 O at 1.36 Å (120° apart) and 1 C at 1.59 Å", "O1 and O2": "1 H at 0.98 Å and 1 B at 1.36 Å", "N": "1 H at 1.04 Å and 2 C at 1.34 Å (C–N–C 123°)", "Cl": "3 H (1 at 2.09, 1 at 2.11 and 1 at 2.15 Å)"}, "lowest_mixture_of_other_formulas": [{"formula": "NH4Cl", "space_group": "P-43m", "share_of_atoms": 0.353, "formation_energy_eV_per_atom": -0.706, "structure_is_from": "the Materials Project"}, {"formula": "C", "share_of_atoms": 0.265}, {"formula": "HBO2", "space_group": "P2_1/c", "share_of_atoms": 0.235, "formation_energy_eV_per_atom": -2.038, "structure_is_from": "the Materials Project"}, {"formula": "CH4", "space_group": "I-43m", "share_of_atoms": 0.147, "formation_energy_eV_per_atom": -0.258, "structure_is_from": "the Materials Project"}], "energy_above_that_mixture_meV_per_atom": 205}, "measured": ["Measured at an unlisted temperature: a = 6.196 Å, b = 5.328 Å, c = 11.357 Å and β = 105.13° (Campos-Gaxiola et al., Crystal Growth & Design, 2010; COD 4501716). The relaxed volume is 6.2% smaller. In the measured cell, the relaxed fractional coordinates put every atom but H within 0.15 Å of its measured place, and every H within 0.31 Å. A measured place of H is often rough, above all where it was found with X-rays, which hardly see H and put it too near the atom that it is bonded to.", "Measured: volume 10.33 Å³/atom (90 K, diffraction)."], "structure": {"cell": {"a": 6.199, "b": 5.184, "c": 10.989, "beta": 106.03}, "sites": [["C", "2a", 0, 0.0094, 0], ["C", "2a", 0.0187, 0.1424, 0.398], ["C", "2a", 0.6798, 0.2485, 0.5074], ["C", "2a", 0.8254, 0.0481, 0.5536], ["C", "2a", 0.8687, 0.3401, 0.3541], ["H", "2a", 0.1476, 0.1089, 0.3502], ["H", "2a", 0.2227, 0.531, 0.175], ["H", "2a", 0.3514, 0.2144, 0.9307], ["H", "2a", 0.5434, 0.3038, 0.5456], ["H", "2a", 0.597, 0.5377, 0.372], ["H", "2a", 0.8003, 0.0634, 0.1317], ["H", "2a", 0.8734, 0.4626, 0.2751], ["B", "2a", 0.1659, 0.2414, 0.0539], ["O", "2a", 0.1183, 0.3863, 0.146], ["O", "2a", 0.3387, 0.3069, 0.006], ["N", "2a", 0.7062, 0.3878, 0.4099], ["Cl", "2a", 0.4365, 0.1615, 0.7559]], "relaxed_in": "r²SCAN+rVV10", "before_relaxation": {"source": "a measured one from the Crystallography Open Database", "space_group": "Pc", "cell": {"a": 6.196, "b": 5.328, "c": 11.357, "beta": 105.13}, "sites": [["C", "2a", 0, 0.0118, 0], ["C", "2a", 0.0166, 0.1287, 0.3986], ["C", "2a", 0.6858, 0.2504, 0.5078], ["C", "2a", 0.83, 0.0563, 0.5536], ["C", "2a", 0.8698, 0.3186, 0.3545], ["H", "2a", 0.1291, 0.0922, 0.3607], ["H", "2a", 0.2112, 0.485, 0.169], ["H", "2a", 0.3452, 0.236, 0.9428], ["H", "2a", 0.5733, 0.2945, 0.5444], ["H", "2a", 0.6192, 0.491, 0.382], ["H", "2a", 0.8137, 0.0313, 0.1216], ["H", "2a", 0.8808, 0.4087, 0.2861], ["B", "2a", 0.1663, 0.2384, 0.0541], ["O", "2a", 0.1185, 0.368, 0.1462], ["O", "2a", 0.3362, 0.3063, 0.0076], ["N", "2a", 0.7105, 0.3745, 0.4097], ["Cl", "2a", 0.4389, 0.1882, 0.7602]]}}, "notes_on_the_results": {"notes": ["DFT reaches this structure both by itself and after a learned potential has taken the relaxation's first steps. No distortion of lower symmetry was looked for, except any that an order of spins or orbitals brings, so the crystal may be unstable against one.", "Its volume ends 6% smaller than in the measured structure from which it began. The calculation leaves out thermal and zero-point expansion.", "The strongest bonds, judged by their lengths, form separate C₅H₇BO₂N groups and single Cl atoms, and the shortest contact between those is H–Cl at 2.09 Å. Between atoms other than H it is O–Cl at 3.07 Å.", "The relaxed crystal is itself among the listed phases, and the Materials Project or the COD lists a sample in its space group.", "No moments survive from a start with parallel spins.", "The band gap is direct, at the zone-boundary point k = (0.5, 0, 0). The valence bands are as high at a point near k = (0.49, 0.17, 0), to within 0.01 eV. The conduction bands are as low at the zone-boundary point k = (0.5, 0.5, 0), to within 0.01 eV. Here k is in the reciprocal axes of the conventional cell."]}, "run_times": {"relaxation_and_ground_state": ["The learned potential PET-MAD, first guess at the structure, which DFT may not use (34 atoms): 32 s on 4 vCPUs (AMD EPYC).", "r²SCAN+rVV10 single point, 2 runs (34 atoms, 32 k-points, spin-polarised): 16 to 17 s each on 16 vCPUs (Intel Xeon).", "r²SCAN+rVV10 relaxation, 4 runs (34 atoms): from 15 s (18 k-points, 8 steps) to 46 s (32 k-points, 11 steps) on 16 vCPUs (Intel Xeon), summing to 94 s.", "r²SCAN+rVV10 single point with band energies, 3 runs (34 atoms, 32 k-points): from 17 s (bands at 25 k-points) to 24 s (bands at 86 k-points) on 16 vCPUs (Intel Xeon), summing to 62 s.", "Together these used 53 vCPU-minutes."]}}